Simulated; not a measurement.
{"formula": "Pd8SbP2", "space_group": "C2/m", "property": "electric field gradients and quadrupole couplings", "method": {"name": "r²SCAN", "program": "dft", "known_error": "In our tests on 74 crystals, 83 quadrupole couplings of various elements lay typically 10% from the measured ones, and within 25% four times in five, though small ones can be far off."}, "notes": ["The gradients are for atoms at rest. Vzz is the tensor's principal value of largest size. A coupling is the size of eQVzz/h, for the isotope's tabulated quadrupole moment Q (Stone, IAEA, INDC(NDS)-0833, 2021). A site's number counts its element's sites in the structure's order.", "Spin–orbit coupling is left out, which can move the gradients at and beside Sb. In our tests it moved some heavy elements' by next to nothing, and Bi's in Bi₂Se₃ by over half."], "caution": "Some of these results are doubtful; see the notes after them.", "values": {"sites": {"Pd1": {"Vzz_1e21_V_per_m2": null}, "Pd2": {"Vzz_1e21_V_per_m2": null}, "Pd3": {"Vzz_1e21_V_per_m2": null}, "Pd4": {"Vzz_1e21_V_per_m2": null}, "Sb": {"Vzz_1e21_V_per_m2": 10.1, "asymmetry": 0.97, "isotope": "121Sb", "quadrupole_coupling_size_MHz": 132, "highest_NQR_line_MHz": 35.2}, "P": {"Vzz_1e21_V_per_m2": -2.12, "asymmetry": 1.0}}}, "structure": {"cell": {"a": 14.658, "b": 4.014, "c": 6.238, "beta": 113.79}, "sites": [["Pd", "4i", 0.0948, 0, 0.481], ["Pd", "4i", 0.1818, 0, 0.9757], ["Pd", "4i", 0.3091, 0, 0.6834], ["Pd", "4i", 0.4602, 0, 0.2361], ["Sb", "2a", 0, 0, 0], ["P", "4i", 0.3194, 0, 0.3228]], "relaxed_in": "r²SCAN", "starting_structure": "a calculated one from the Alexandria database"}, "ground_state": {"method": "r²SCAN", "program": "dft", "energy_above_hull_meV_per_atom": 26, "magnetic_order": "none"}, "notes_on_the_results": {"notes": ["In 10²¹ V/m², Vzz comes out as −4.27 (asymmetry 0.10) at Pd1, −3.1 (asymmetry 0.58) at Pd2, +2.49 (asymmetry 0.49) at Pd3 and +7.48 (asymmetry 0.26) at Pd4. That isn't given as a value, since it's what is left of large parts that cancel, on which our codes have disagreed.", "By Löwdin's projections, Sb's p orbital along the axis of Vzz holds 1.09 electrons, and the two across it 1.14 each on average. These counts move charge from anions to cations, so they compare only between sites with like neighbours, and to about 0.03 electron. In our tests an imbalance of under 0.2 electron followed the gradient poorly.", "At P, a coarser mesh of k-points may change the gradient by up to a quarter, or by 0.04 × 10²¹ V/m² where it is small.", "Where the asymmetry is near 1, Vzz's sign and axis say little.", "The remaining notes are on the crystal's structure and ground state.", "Another structure of this formula, one from Alexandria in space group C2/m too but with its atoms arranged differently, lies 20 meV per atom below the crystal."]}, "run_times": {"this_property": ["r²SCAN single point with electric field gradients, 2 runs (11 atoms): 23 s (1,250 k-points) and 23 s (512 k-points) on 16 vCPUs.", "r²SCAN single point (11 atoms, 512 k-points): 34 s on 16 vCPUs (Intel Xeon).", "Together these used 21 vCPU-minutes."]}}